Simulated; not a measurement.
{"formula": "La5Ru3Ge2", "space_group": "I2_13", "property": "electric field gradients and quadrupole couplings", "method": {"name": "r²SCAN", "program": "dft", "known_error": "In our tests on 74 crystals, 83 quadrupole couplings of various elements lay typically 10% from the measured ones, and within 25% four times in five, though small ones can be far off."}, "notes": ["The gradients are for atoms at rest. Vzz is the tensor's principal value of largest size. A coupling is the size of eQVzz/h, for the isotope's tabulated quadrupole moment Q (Stone, IAEA, INDC(NDS)-0833, 2021). A site's number counts its element's sites in the structure's order."], "caution": "Some of these results are doubtful; see the notes after them.", "structure": {"cell": {"a": 9.89}, "sites": [["La", "8a", 0.1084, 0.1084, 0.1084], ["La", "12b", 0.4484, 0, 0.25], ["Ru", "12b", 0.8651, 0, 0.25], ["Ge", "8a", 0.2963, 0.2963, 0.2963]], "relaxed_in": "r²SCAN", "starting_structure": "a guess, made by putting other elements into another crystal's structure, and relaxing or resizing it with learned potentials"}, "values": {"sites": {"La1": {"Vzz_1e21_V_per_m2": -6.45, "asymmetry": 0.0, "Vzz_axis": "along ⟨111⟩ (towards a neighbouring Ge)", "isotope": "139La", "quadrupole_coupling_size_MHz": 32.1, "highest_NQR_line_MHz": 6.88}, "La2": {"Vzz_1e21_V_per_m2": 14.5, "asymmetry": 0.59, "Vzz_axis": "at 39° to its shortest bond (to Ru)", "isotope": "139La", "quadrupole_coupling_size_MHz": 72.2, "highest_NQR_line_MHz": 14.9}, "Ru": {"Vzz_1e21_V_per_m2": 14.8, "asymmetry": 0.93, "isotope": "101Ru", "quadrupole_coupling_size_MHz": 165, "highest_NQR_line_MHz": 44.0}, "Ge": {"Vzz_1e21_V_per_m2": 1.37, "asymmetry": 0.0, "isotope": "73Ge", "quadrupole_coupling_size_MHz": 6.48, "highest_NQR_line_MHz": 1.08}}}, "ground_state": {"method": "r²SCAN", "program": "dft", "energy_above_hull_meV_per_atom": 9, "magnetic_order": "none"}, "notes_on_the_results": {"notes": ["At Ru and Ge, a coarser mesh of k-points may change the gradient by up to a quarter, or by 0.04 × 10²¹ V/m² where it is small.", "Where the asymmetry is near 1, Vzz's sign and axis say little."]}, "run_times": {"this_property": ["r²SCAN single point with electric field gradients, 2 runs (20 atoms): 20 s (6×6×6 k-mesh) and 32 s (8×8×8 k-mesh) on 16 vCPUs (AMD EPYC)."]}}